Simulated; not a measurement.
{"formula": "NaCuZnF6", "space_group": "P-31c", "property": "effective masses", "method": {"name": "r²SCAN without spin–orbit coupling or phonons, as the bare bands' conductivity masses, averaged over each edge's carriers at 300 K", "program": "The DFT code and BoltzTraP2 26.3.1"}, "notes": ["A carrier's mass is the harmonic mean over directions.", "The distance to the next band is the least at one k-point, among the states within 0.1 eV of the edge.", "A density-of-states mass is that of one band with both spins which would hold as many carriers.", "The moments are held in their order, which a real crystal may have lost at 300 K. Another order, even of nearly the same energy, can halve or double a heavy mass.", "Values are capped at 50 mₑ. A heavier mass is only rough, and the interpolation's noise can make it far too light.", "Coordinates of k are in the reciprocal axes of the conventional cell.", "The remaining notes are on the crystal's structure and ground state.", "r²SCAN can choose the wrong magnetic order, or give one to a crystal that really has none."], "caution": "Some of these results are doubtful; see the notes after them.", "values": {"electron_mass_mₑ": 36, "electron_masses_by_direction_mₑ": {"in the ab plane": 27, "along c": "over 50"}, "electron_density_of_states_mass_mₑ": 23, "effective_density_of_conduction_states_at_300_K_per_cm3": 2.8e+21, "conduction_bottom_at": "near k = (0.37, 0.21, 0.27)", "distance_to_the_next_conduction_band_of_its_spin_eV": 0.0, "distance_to_the_conduction_bottom_of_the_other_spin_eV": 4.41, "hole_mass_mₑ": 11, "hole_masses_by_direction_mₑ": {"in the ab plane": 8.1, "along c": "over 50"}, "hole_density_of_states_mass_mₑ": 9.8, "effective_density_of_valence_states_at_300_K_per_cm3": 7.7e+20, "valence_top_at": "near k = (0.66, −0.32, 0.15)", "distance_to_the_next_valence_band_of_its_spin_eV": 0.0, "distance_to_the_valence_top_of_the_other_spin_eV": 0.06}, "structure": {"cell": {"a": 5.174, "c": 9.628}, "sites": [["Na", "2b", 0, 0, 0], ["Cu", "2c", "1/3", "2/3", 0.25], ["Zn", "2d", "2/3", "1/3", 0.25], ["F", "12i", 0.0198, 0.3719, 0.1411]], "relaxed_in": "r²SCAN", "starting_structure": "a calculated one from the Alexandria database"}, "ground_state": {"method": "r²SCAN", "program": "dft", "energy_above_hull_meV_per_atom": 0, "magnetic_order": "ferromagnetic", "kind_of_order_is_decided_in_this_method": false}, "notes_on_the_results": {"notes": ["Electrons, whose edge lies at a point near k = (0.37, 0.21, 0.27): 27.2 mₑ in the ab plane and 120 along c, with a harmonic mean of 36.5. Their density-of-states mass, that of one band with both spins which would hold as many carriers as all their valleys do, is 23.4 mₑ. At the edge's own wavevector, the next band of its spin lies 0.03 eV higher. Among the states within 0.1 eV of the edge, that vertical distance falls to zero. The other spin's edge lies about 4.41 eV higher.", "Holes, whose edge lies at a point near k = (0.66, −0.32, 0.15): 8.06 mₑ in the ab plane and 51 along c, with a harmonic mean of 11.2. Their density-of-states mass, that of one band with both spins which would hold as many carriers as all their valleys do, is 9.82 mₑ. At the edge's own wavevector, the next band of its spin lies 0.05 eV lower. Among the states within 0.1 eV of the edge, that vertical distance falls to zero. The other spin's edge lies about 0.06 eV lower.", "The gap of these bands, 1.85 eV, is well under HSE06's, 3.82, but HSE06 can overstate the gaps of such compounds, so either may be the nearer.", "The remaining notes are on the crystal's structure and ground state.", "The magnetic order is undecided, since the lowest states are too close to rank with confidence.", "Without a U, the gap in r²SCAN of a compound with moments on an open d shell can be several times too narrow."], "on_the_method": {"known_error": "We have no test on magnets or on bands as narrow as its electrons' and holes', whose masses depend strongly on the functional, and whose real carriers often hop as small polarons."}}, "run_times": {"this_property": ["r²SCAN single point with band energies, 5 runs (18 atoms, 196 k-points, spin-polarised): from 8 s (bands at 40 k-points) to 2.4 min (bands at 320 k-points) on 16 vCPUs, summing to 3.7 min.", "BoltzTraP2, band interpolation and Boltzmann transport (18 atoms, 16 bands, 135 irreducible k-points): 9 s on 4 vCPUs (AMD EPYC).", "Together these used 60 vCPU-minutes."]}}